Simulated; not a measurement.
{"title": "The binding of Si–H pairs in Al", "host": {"structure": "face-centred cubic", "space_group": "Fm-3m (225)", "sites_in_the_supercell": 108, "its_shortest_side_Å": 12.0}, "method": "Plane-wave PAW DFT in VASP 6.6.1, at 0 K and with no zero-point energy, in one periodic supercell of the ideal crystal. The learned potential PET-MAD proposed starts, and r²SCAN relaxed them. PBEsol and RPBE are single points on those structures, scaled to each one's own volume, and might themselves prefer others. r²SCAN is corrected to a denser k-mesh, on which the other two ran self-consistently. All three share r²SCAN's correction for elastic images. Relaxations were at a fixed lattice, at 420 eV on a 2×2×2 shifted mesh. The pairs' began shaken, and any symmetry that they nearly ended with was then made exact. The guests' values are from final single points at 500 eV, on a 4×4×4 shifted mesh in r²SCAN, with Gaussian smearing of 0.2 eV extrapolated to none. The denser mesh is 6×6×6 shifted, with r²SCAN's density held, so VASP warns of its stress and forces, which aren't used. The potential relaxed 35 placings of the pair, and r²SCAN 5 of those: the nearest few, and the potential's lowest. So a lower form, or a bound one further apart, can have been missed. Sites are compared without the correction for images, with a replaced atom going to the bulk. No run with a guest had spin.", "definitions": "A binding energy is the total energy of the two lone guests' cells, less that of the pair's cell and the perfect one, so it's positive where they attract. It's corrected for each cell's elastic energy with its periodic images, by point dipoles in an anisotropic continuum, from r²SCAN's stresses and stiffness in all three methods. Each guest is on the site that r²SCAN found lowest for it alone, of those listed as tried, and may shift in a pair. Only the lowest place of each sort is given, and another, such as a second kind of void, can lie within 0.03 eV. The host lacks only the atoms that the guests replace. No further vacancy, antisite or third guest takes part, and nothing precipitates, though any of those may lie far lower. Spins are collinear, with no spin–orbit coupling. A relaxation volume is that by which the free crystal would swell, and a moment is that in the atom's own sphere. A guest's neighbours are the host's atoms up to 0.35 Å beyond its nearest. A lone guest's offset of under 0.1 Å from its site may only be left from a shaken start.", "lab_check": "Pairs of a substitutional and an interstitial guest missed our mark against measurements. For O with Ti, V and Ta in Nb, r²SCAN binds too weakly by 0.19, 0.14 and 0.24 eV (27, 25 and 80%), so its mean error is 37% of their mean binding, where the mark was 30%. The signs and the order are right. Those measurements (Lauf and Altstetter, Acta Metall. 27, 1979) rest on a model of trapping in alloys of a few per cent. No other host, and no interstitial but O, was checked.", "known_errors": "The cell's size is probably the largest error. Going from 108 to 256 atoms moved r²SCAN's binding energy of the closest pair by 0.004 eV (2%) for Al–Al in Cu and 0.005 (10%) for Cu–Cu in Al, but by 0.08 (48%) for Ti–O in Al, whose greatest fell by 0.06 (60%). So one of under about 0.1 eV may be the cell's, even where the methods agree. Relaxing at the coarser settings can leave 0.02 eV, which is 20% of a weak binding of 0.1 eV. In five cases, denser meshes moved r²SCAN's by up to 0.024 eV (at most 14% of a case's largest), and the other two methods', with the shared correction, by up to 0.04 (at most 42%). In two, a higher cutoff with harder datasets moved them by up to 0.008 eV (5%). Those tests moved a lone guest's relaxation volume by up to 1.3 Å³ (20%). A harder search with the same potential, from another seed, found no lower pair in 6 of 6 cases. All these tests were in Al or Cu, but for one of the self-consistent mesh in Mo. Halving the smearing moves a binding energy by 0.005 eV on average (5% of a weak one), and by up to 0.025. No second code has repeated these values.", "host's_volume_per_atom_Å³": {"r²SCAN": 15.85, "PBEsol": 16.19, "RPBE": 16.76}, "lone_guests_in_r²SCAN": {"Si": {"site": "in place of Al", "neighbours_Å": "12 Al at 2.80", "off_its_site_Å": 0.0, "Bader_charge": -1.66, "relaxation_volume_Å³": -2.0, "principal_elastic_dipoles_eV": [-1.2, -1.2, -1.2]}, "H": {"site": "between the sites", "other_sites_tried_eV_above_it": {"off-centre in a vacancy of Al": 0.38}, "neighbours_Å": "4 Al at 1.85", "Bader_charge": -1.17, "relaxation_volume_Å³": 4.2, "principal_elastic_dipoles_eV": [2.4, 2.4, 2.4]}}, "pairs": [{"distance_Å": 1.91, "binding_energy_eV": {"r²SCAN": -0.063, "PBEsol": -0.05, "RPBE": -0.053}, "of_which_the_corrections_eV": {"for_images": -0.002, "r²SCAN's_to_the_densest_mesh": -0.027}, "r²SCAN": {"shared_neighbours": 0, "change_in_relaxation_volume_Å³": 0.7, "host's_largest_move_Å": 0.1, "Si": {"neighbours_Å": "3 Al at 2.64, 6 Al at 2.80", "off_its_site_Å": 0.28, "Bader_charge": -1.66}, "H": {"neighbours_Å": "3 Al at 1.86", "Bader_charge": -1.02}}}, {"distance_Å": 2.25, "binding_energy_eV": {"r²SCAN": -0.14, "PBEsol": -0.098, "RPBE": -0.152}, "of_which_the_corrections_eV": {"for_images": -0.001, "r²SCAN's_to_the_densest_mesh": -0.005}, "r²SCAN": {"shared_neighbours": 4, "change_in_relaxation_volume_Å³": -1.3, "host's_largest_move_Å": 0.05, "Si": {"neighbours_Å": "4 Al at 2.74, 4 Al at 2.79, 4 Al at 2.90", "off_its_site_Å": 0.11, "Bader_charge": -1.61}, "H": {"neighbours_Å": "1 Al at 1.90, 4 Al at 2.02", "Bader_charge": -1.35}}}, {"distance_Å": 3.26, "binding_energy_eV": {"r²SCAN": -0.008, "PBEsol": -0.011, "RPBE": -0.011}, "of_which_the_corrections_eV": {"for_images": -0.002, "r²SCAN's_to_the_densest_mesh": -0.013}, "r²SCAN": {"shared_neighbours": 2, "change_in_relaxation_volume_Å³": 0.1, "host's_largest_move_Å": 0.13, "Si": {"neighbours_Å": "3 Al at 2.78, 4 Al at 2.80, 1 Al at 2.81, 2 Al at 2.82, 2 Al at 2.83", "off_its_site_Å": 0.03, "Bader_charge": -1.65}, "H": {"neighbours_Å": "2 Al at 1.84, 2 Al at 1.86", "Bader_charge": -1.17}}}, {"distance_Å": 3.29, "binding_energy_eV": {"r²SCAN": -0.1, "PBEsol": -0.064, "RPBE": -0.119}, "of_which_the_corrections_eV": {"for_images": -0.002, "r²SCAN's_to_the_densest_mesh": -0.013}, "r²SCAN": {"shared_neighbours": 3, "change_in_relaxation_volume_Å³": -1.6, "host's_largest_move_Å": 0.04, "Si": {"neighbours_Å": "3 Al at 2.78, 6 Al at 2.81, 3 Al at 2.83", "off_its_site_Å": 0.04, "Bader_charge": -1.65}, "H": {"neighbours_Å": "3 Al at 1.97, 3 Al at 2.10", "Bader_charge": -1.42}}}, {"distance_Å": 4.36, "binding_energy_eV": {"r²SCAN": 0.009, "PBEsol": 0.006, "RPBE": 0.005}, "of_which_the_corrections_eV": {"for_images": -0.002, "r²SCAN's_to_the_densest_mesh": -0.012}, "r²SCAN": {"shared_neighbours": 1, "change_in_relaxation_volume_Å³": 0.0, "host's_largest_move_Å": 0.16, "Si": {"neighbours_Å": "1 Al at 2.72, 1 Al at 2.77, 2 Al at 2.78, 2 Al at 2.79, 2 Al at 2.80, 2 Al at 2.83, 2 Al at 2.84", "off_its_site_Å": 0.04, "Bader_charge": -1.69}, "H": {"neighbours_Å": "4 Al at 1.85", "Bader_charge": -1.17}}}], "greatest_binding_energy_of_these_eV": {"r²SCAN": 0.009, "PBEsol": 0.006, "RPBE": 0.005}, "the_methods'_agreement": {"the_closest_form": "repels in r²SCAN, PBEsol and RPBE", "each_method's_lowest_form": "is within 0.02 eV of no binding in r²SCAN, PBEsol and RPBE", "methods_that_prefer_another_form_than_r²SCAN's_by_over_0.02_eV": "none"}, "atoms_near_r²SCAN's_lowest_pair_Å": "Si 0.00 0.00 0.00; H -3.00 -0.99 -3.00; Al -1.95 -2.06 -4.08; Al -4.08 -2.06 -1.95; Al -1.92 0.06 -1.92; Al -4.08 0.07 -4.08; Al 1.96 0.00 1.96; Al 1.95 -1.98 -0.03; Al -0.03 -1.98 1.95; Al 1.96 1.98 -0.03; Al -0.03 1.98 1.96; Al -2.01 0.00 1.95; Al 1.95 0.00 -2.01; Al -2.02 -1.99 -0.03; Al -0.03 -1.99 -2.02; Al -2.01 2.01 -0.01; Al -0.01 2.01 -2.01; Al -4.00 -0.01 -0.03; Al -0.03 -0.01 -4.00; Al -2.02 1.98 -4.01; Al -4.01 1.98 -2.02; Al -2.02 -3.98 -2.02; Al -2.03 0.00 -6.01; Al -6.01 0.00 -2.03; Al -4.01 -3.98 -4.01; Al -4.01 -1.99 -6.01; Al -6.01 -1.99 -4.01", "run_times": ["a reference's energy against its size, by r²SCAN in VASP (1 atoms): 53 s on 32 vCPUs (AMD EPYC).", "a reference's energy against its size, by PBEsol in VASP (1 atoms): 31 s on 32 vCPUs (AMD EPYC).", "a reference's energy against its size, by RPBE in VASP (1 atoms): 35 s on 32 vCPUs (AMD EPYC).", "a relaxation by r²SCAN at the quick settings, in VASP, 11 runs (108 to 109 atoms): 159 to 1,095 s each on 32 vCPUs (AMD EPYC, Intel Xeon).", "the strained host, for its stiffness, by r²SCAN in VASP, 6 runs (1 atoms): 191 to 357 s each on 32 vCPUs (AMD EPYC).", "tests of the perfect cell for a distortion and a moment, by r²SCAN in VASP (108 atoms): 1,274 s on 32 vCPUs (AMD EPYC).", "a single point by r²SCAN at the final settings, and on a denser mesh with its density held, in VASP, 10 runs (108 to 109 atoms): 748 to 4,979 s each on 32 vCPUs (AMD EPYC, Intel Xeon).", "a search with the learned potential PET-MAD, 6 runs: 30 to 190 s each on 8 vCPUs (AMD EPYC, Intel Xeon).", "a single point by PBEsol at the final settings, in VASP, 8 runs (108 to 109 atoms): 220 to 1,445 s each on 32 vCPUs (AMD EPYC, Intel Xeon).", "a single point by RPBE at the final settings, in VASP, 8 runs (108 to 109 atoms): 311 to 1,701 s each on 32 vCPUs (AMD EPYC, Intel Xeon)."]}